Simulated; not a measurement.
{"material": "NiAs₂ on GaN(10-10)", "family": "contacts to nitride semiconductors", "design": {"semiconductor": "GaN", "face": "(10-10)", "contact": "NiAs2"}, "name": "NiAs₂ on GaN(10-10)", "semiconductor": "GaN", "semiconductor_face": "(10-10)", "contact": "NiAs2", "contact_structure": "relaxed from COD 9012572", "contact_space_group": "Pnnm", "spin": "none, so any magnetic order is left out", "terminating_element": null, "segregated_element": null, "method": "Periodic cells of alternating semiconductor and contact, each with two interfaces and its own orientation of the contact, which takes the strain. The learned potential PET-MAD chose each cell's endings and arrangement. Our DFT code then relaxed all but the semiconductor's middle in r²SCAN (PAW, 480 eV). A barrier joins r²SCAN's Fermi level to the bulk's HSE06 band edges through the electrostatic potential in that middle, with spin–orbit coupling in the valence edge. It and the interface energy are means of the cell's two interfaces. The interface energy is against the bulk semiconductor and the strained contact, whose strain energy is the learned potential's, at the chemical potentials given, which are in the middle of any range that is left free, and against the pure element for any added atoms. That with no reservoir has each cell at the potentials that favour it least, of those that the two crystals allow. A relaxation has settled once its forces are under 0.12 eV/Å and the next step promises under 0.03 eV, or once they are under 0.35 eV/Å and two steps have gained under 0.03 eV.", "check_against_measurements": {"summary": "This method failed its comparison with measurements on such contacts. Against published electron barriers of 13 contacts on GaN and AlN, it was 1.16 eV off (root mean square), though studies of n-type and p-type layers differ by more than that among themselves. Within one study, the difference between two contacts was 1.00 eV off, which is worse than the 0.42 eV of predicting none. AlGaN₂, BN, most compounds and interface energies are unchecked. That comparison came before the search was made to favour stoichiometric faces, and a rerun of most of its cases was still worse than predicting none. The calculated gaps of GaN and AlN are 3.15 and 5.61 eV, against a measured 3.43 (Liu et al., MRS Proceedings) and 6.02 (Physical Review B 82, 075208, 2010). So these values are this method's, and aren't known to be a real contact's.", "properties": {}}, "notes": ["with one cell, the barrier is that of the arrangement found, and another search could give a different one", "arsenic's chemical potential is against its layers as r²SCAN relaxed them, which lie much further apart than in grey arsenic", "every interface is clean and at 0 K; the search lets the outer 3 to 4 Å of each crystal mix, which for a reactive metal can take up most or all of the contact, as that may be only 11 Å thick", "the search is short and can miss the lowest arrangement, and the barriers have no image lowering or band bending", "the k-mesh is shifted to leave out the zone's centre, so states at a band's very edge aren't sampled; a negative barrier means that the Fermi level lies in the band, and its size is rough", "VASP supplied the band edges' small steps from the k-mesh to the true extrema, and the spin–orbit shift", "in choosing the cells, any more or less N than a stoichiometric face has was priced at whichever end of the semiconductor's range of chemical potentials favours it least"], "electron_barrier_eV": 1.19, "hole_barrier_eV": 1.96, "hse06_band_gap_eV": 3.15, "interface_energy_J_per_m2": 1.89, "interface_energy_with_no_reservoir_J_per_m2": 2.16, "values_are": "means over the cells", "cells_without_a_result": 0, "barrier_standard_error_eV": 0.27, "barrier_standard_error_is": "from the 0.27 eV by which such a contact's cells usually scatter", "chemical_potentials_against_the_elements_eV": {"Ga": -0.65, "N": -0.65, "Ni": -0.42, "As": -0.21}, "cells": [{"contact_face": "(010)", "contact_strains_percent": [4.2, -6.0], "area_angstrom2": 49.7, "formula": "As24Ga48N48Ni16", "electron_barrier_eV": 1.19, "hole_barrier_eV": 1.96, "interface_energy_J_per_m2": 1.89, "k_mesh": [4, 4, 1], "largest_force_eV_per_angstrom": 0.067, "relaxation_settled": true, "thickest_mixed_layer_angstrom": 0.0, "contact_atoms": 40, "contact_atoms_over_3.6_angstrom_from_the_semiconductors": 27, "structure_from_the_learned_potential": {"lattice_angstrom": [[3.188, 5.194, 0.0], [-6.377, 5.194, 0.0], [-1.937, 1.114, 35.044]], "species": ["Ni", "Ni", "Ni", "As", "As", "As", "Ni", "As", "As", "Ni", "As", "Ni", "Ni", "Ga", "Ga", "N", "N", "Ga", "N", "Ga", "N", "N", "Ga", "N", "Ga", "Ga", "N", "Ga", "Ga", "N", "N", "N", "N", "N", "Ga", "Ga", "Ga", "Ga", "N", "Ga", "N", "Ga", "N", "Ga", "N", "Ga", "N", "Ga", "N", "Ga", "N", "Ga", "N", "Ga", "N", "Ga", "N", "Ga", "N", "Ga", "N", "Ga", "N", "Ga", "N", "Ga", "N", "Ga", "N", "Ga", "N", "Ga", "N", "Ga", "N", "Ga", "N", "Ga", "N", "Ga", "N", "Ga", "N", "Ga", "N", "Ga", "Ga", "Ga", "N", "N", "N", "N", "N", "Ga", "Ga", "N", "Ga", "Ga", "N", "Ga", "N", "Ga", "N", "Ga", "N", "N", "N", "Ga", "Ga", "Ni", "Ni", "As", "As", "As", "Ni", "As", "As", "As", "Ni", "Ni", "Ni", "As", "As", "As", "As", "As", "As", "Ni", "Ni", "Ni", "As", "As", "As", "As", "As", "As"], "cartesian_positions_angstrom": [[-0.102, 4.555, -14.673], [-5.473, 6.184, -14.656], [-1.18, 7.977, -14.515], [1.686, 3.138, -14.008], [-3.591, 4.872, -13.764], [0.626, 6.735, -13.736], [-1.588, 5.843, -12.749], [-0.083, 0.557, -12.446], [-0.316, 3.991, -12.4], [-4.26, 6.435, -12.309], [-2.257, 7.883, -11.974], [2.005, 3.697, -11.836], [-1.562, 2.186, -11.743], [-1.608, 5.154, -10.224], [-4.778, 5.263, -10.2], [-1.641, 8.443, -10.186], [-1.619, 3.182, -10.095], [1.616, 5.228, -9.928], [1.631, 3.317, -9.948], [-0.04, 7.782, -9.242], [-3.166, 5.811, -9.226], [-0.057, 5.835, -9.224], [0.01, 2.617, -9.191], [0.054, 0.67, -9.143], [-3.193, 7.772, -9.144], [-3.187, 5.178, -7.364], [-3.21, 3.224, -7.388], [-0.019, 5.19, -7.346], [-3.166, 10.384, -7.318], [-0.004, 3.242, -7.342], [-3.171, 8.428, -7.323], [1.588, 5.831, -6.448], [-1.603, 5.828, -6.438], [-4.764, 5.838, -6.429], [-1.603, 2.595, -6.45], [-4.784, 7.795, -6.426], [-1.588, 7.781, -6.42], [-1.596, 5.189, -4.592], [-1.599, 3.234, -4.609], [-4.778, 5.195, -4.588], [-1.591, 8.433, -4.594], [1.592, 5.198, -4.594], [1.594, 3.243, -4.594], [-3.188, 2.599, -3.682], [0.0, 5.836, -3.682], [-3.188, 7.792, -3.682], [-3.188, 5.836, -3.682], [0.0, 2.599, -3.682], [0.0, 0.642, -3.682], [0.0, 5.196, -1.841], [0.0, 3.239, -1.841], [-3.188, 5.196, -1.841], [-3.188, 3.239, -1.841], [0.0, 0.002, -1.841], [-3.188, 8.433, -1.841], [-1.594, 2.599, -0.92], [1.594, 5.836, -0.92], [-1.594, 7.792, -0.92], [-1.594, 5.836, -0.92], [1.594, 2.599, -0.92], [-4.783, 5.836, -0.92], [1.594, 5.196, 0.92], [1.594, 3.239, 0.92], [-1.594, 5.196, 0.92], [-1.594, 3.239, 0.92], [-4.783, 5.196, 0.92], [-1.594, 8.433, 0.92], [0.0, 2.599, 1.841], [0.0, 0.642, 1.841], [-3.188, 2.599, 1.841], [0.0, 5.836, 1.841], [-3.188, 7.792, 1.841], [-3.188, 5.836, 1.841], [0.0, 0.002, 3.682], [-3.188, 8.433, 3.682], [0.0, 5.196, 3.682], [0.0, 3.239, 3.682], [-3.188, 5.196, 3.682], [-3.188, 3.239, 3.682], [1.598, 2.595, 4.588], [-4.779, 5.833, 4.606], [-1.601, 2.599, 4.59], [1.592, 5.839, 4.591], [-1.589, 7.798, 4.6], [-1.598, 5.842, 4.595], [1.592, 5.192, 6.418], [-1.604, 5.202, 6.424], [-4.775, 5.198, 6.446], [-1.614, 3.248, 6.434], [1.607, 3.233, 6.436], [-1.576, 8.437, 6.455], [-0.01, 5.861, 7.317], [-0.01, 0.641, 7.324], [-0.014, 2.584, 7.293], [-3.165, 7.782, 7.348], [-3.176, 5.821, 7.393], [0.005, 7.813, 7.403], [-0.022, 5.193, 9.118], [-0.052, 3.251, 9.11], [-3.195, 10.421, 9.178], [-3.127, 8.47, 9.186], [-3.196, 5.192, 9.262], [-3.171, 3.236, 9.334], [1.589, 2.702, 9.928], [-4.797, 5.954, 9.986], [1.546, 5.768, 10.058], [-1.577, 5.853, 10.118], [-1.54, 2.509, 10.175], [-1.612, 7.846, 10.255], [1.155, 4.823, 11.745], [-4.859, 6.394, 11.828], [-1.03, 5.654, 11.979], [-2.853, 9.662, 12.327], [-0.138, 2.823, 12.323], [-1.717, 7.72, 12.785], [-2.828, 3.476, 13.651], [-3.914, 6.893, 13.798], [1.491, 5.254, 13.943], [-2.103, 5.634, 14.527], [-0.997, 2.244, 14.556], [-3.14, 9.046, 14.637], [-5.61, 6.058, 15.385], [-0.32, 4.367, 15.347], [-1.292, 7.779, 15.276], [-3.976, 8.641, 16.778], [-1.858, 1.76, 16.715], [-2.933, 5.211, 16.704], [0.596, 4.763, 17.492], [-0.462, 8.232, 17.492], [-4.732, 6.485, 17.526], [-2.261, 9.5, 18.315], [-0.153, 2.582, 18.255], [-1.209, 6.075, 18.228], [1.515, 5.174, 19.625], [-2.815, 3.477, 19.652], [-3.859, 6.958, 19.716]]}, "structure_relaxed_in_r2scan": {"lattice_angstrom": [[3.188, 5.194, 0.0], [-6.377, 5.194, 0.0], [-1.962, 1.178, 35.04]], "species": ["Ni", "Ni", "Ni", "As", "As", "As", "Ni", "As", "As", "Ni", "As", "Ni", "Ni", "Ga", "Ga", "N", "N", "Ga", "N", "Ga", "N", "N", "Ga", "N", "Ga", "Ga", "N", "Ga", "Ga", "N", "N", "N", "N", "N", "Ga", "Ga", "Ga", "Ga", "N", "Ga", "N", "Ga", "N", "Ga", "N", "Ga", "N", "Ga", "N", "Ga", "N", "Ga", "N", "Ga", "N", "Ga", "N", "Ga", "N", "Ga", "N", "Ga", "N", "Ga", "N", "Ga", "N", "Ga", "N", "Ga", "N", "Ga", "N", "Ga", "N", "Ga", "N", "Ga", "N", "Ga", "N", "Ga", "N", "Ga", "N", "Ga", "Ga", "Ga", "N", "N", "N", "N", "N", "Ga", "Ga", "N", "Ga", "Ga", "N", "Ga", "N", "Ga", "N", "Ga", "N", "N", "N", "Ga", "Ga", "Ni", "Ni", "As", "As", "As", "Ni", "As", "As", "As", "Ni", "Ni", "Ni", "As", "As", "As", "As", "As", "As", "Ni", "Ni", "Ni", "As", "As", "As", "As", "As", "As"], "cartesian_positions_angstrom": [[-0.082, 4.532, -14.715], [-5.453, 6.157, -14.679], [-1.158, 7.963, -14.532], [1.679, 3.119, -14.029], [-3.544, 4.885, -13.767], [0.63, 6.683, -13.745], [-1.529, 5.892, -12.667], [-0.058, 0.53, -12.448], [-0.34, 3.97, -12.422], [-4.244, 6.44, -12.321], [-2.251, 7.918, -11.969], [1.979, 3.69, -11.855], [-1.565, 2.139, -11.763], [-1.599, 5.148, -10.225], [-4.779, 5.298, -10.201], [-1.647, 8.472, -10.18], [-1.626, 3.17, -10.1], [1.612, 5.263, -9.954], [1.624, 3.356, -9.935], [-0.048, 7.786, -9.24], [-3.161, 5.832, -9.225], [-0.062, 5.843, -9.205], [0.008, 2.636, -9.189], [0.054, 0.688, -9.138], [-3.198, 7.796, -9.146], [-3.187, 5.186, -7.372], [-3.211, 3.233, -7.382], [-0.018, 5.193, -7.346], [-3.168, 10.39, -7.326], [-0.007, 3.248, -7.332], [-3.171, 8.434, -7.317], [1.588, 5.836, -6.446], [-1.604, 5.833, -6.435], [-4.765, 5.842, -6.43], [-1.606, 2.599, -6.45], [-4.786, 7.798, -6.427], [-1.588, 7.786, -6.42], [-1.596, 5.19, -4.595], [-1.6, 3.236, -4.604], [-4.778, 5.196, -4.593], [-1.591, 8.435, -4.59], [1.592, 5.198, -4.599], [1.594, 3.243, -4.591], [-3.188, 2.599, -3.682], [0.0, 5.836, -3.682], [-3.188, 7.792, -3.682], [-3.188, 5.836, -3.682], [0.0, 2.599, -3.682], [0.0, 0.642, -3.682], [0.0, 5.196, -1.841], [0.0, 3.239, -1.841], [-3.188, 5.196, -1.841], [-3.188, 3.239, -1.841], [0.0, 0.002, -1.841], [-3.188, 8.433, -1.841], [-1.594, 2.599, -0.92], [1.594, 5.836, -0.92], [-1.594, 7.792, -0.92], [-1.594, 5.836, -0.92], [1.594, 2.599, -0.92], [-4.783, 5.836, -0.92], [1.594, 5.196, 0.92], [1.594, 3.239, 0.92], [-1.594, 5.196, 0.92], [-1.594, 3.239, 0.92], [-4.783, 5.196, 0.92], [-1.594, 8.433, 0.92], [0.0, 2.599, 1.841], [0.0, 0.642, 1.841], [-3.188, 2.599, 1.841], [0.0, 5.836, 1.841], [-3.188, 7.792, 1.841], [-3.188, 5.836, 1.841], [0.0, 0.002, 3.682], [-3.188, 8.433, 3.682], [0.0, 5.196, 3.682], [0.0, 3.239, 3.682], [-3.188, 5.196, 3.682], [-3.188, 3.239, 3.682], [1.598, 2.595, 4.593], [-4.778, 5.833, 4.602], [-1.602, 2.599, 4.595], [1.592, 5.839, 4.586], [-1.589, 7.797, 4.604], [-1.598, 5.841, 4.592], [1.591, 5.194, 6.417], [-1.607, 5.202, 6.424], [-4.773, 5.198, 6.446], [-1.617, 3.248, 6.436], [1.605, 3.236, 6.436], [-1.578, 8.436, 6.456], [-0.012, 5.861, 7.311], [-0.009, 0.644, 7.309], [-0.013, 2.585, 7.298], [-3.17, 7.781, 7.354], [-3.175, 5.82, 7.391], [0.002, 7.81, 7.408], [-0.024, 5.194, 9.114], [-0.058, 3.254, 9.108], [-3.188, 10.43, 9.165], [-3.131, 8.481, 9.175], [-3.198, 5.193, 9.269], [-3.173, 3.236, 9.336], [1.588, 2.727, 9.963], [-4.795, 5.98, 9.964], [1.552, 5.766, 10.028], [-1.574, 5.86, 10.118], [-1.537, 2.493, 10.163], [-1.624, 7.848, 10.252], [1.171, 4.819, 11.739], [-4.885, 6.375, 11.825], [-1.013, 5.653, 11.98], [-2.833, 9.623, 12.314], [-0.104, 2.806, 12.333], [-1.731, 7.68, 12.772], [-2.833, 3.45, 13.643], [-3.918, 6.876, 13.786], [1.505, 5.257, 13.936], [-2.095, 5.612, 14.499], [-0.996, 2.242, 14.57], [-3.15, 9.02, 14.635], [-5.605, 6.043, 15.365], [-0.303, 4.372, 15.343], [-1.264, 7.786, 15.262], [-3.961, 8.641, 16.772], [-1.852, 1.781, 16.72], [-2.924, 5.229, 16.685], [0.604, 4.782, 17.476], [-0.47, 8.249, 17.475], [-4.72, 6.496, 17.511], [-2.264, 9.514, 18.3], [-0.144, 2.595, 18.242], [-1.214, 6.095, 18.204], [1.506, 5.2, 19.617], [-2.843, 3.509, 19.646], [-3.884, 7.005, 19.706]]}}], "notes_on_the_results": {"notes": ["the search could add or remove atoms at the chemical potentials given, as if from a reservoir, and the interface energy includes what that gained; had the two crystals been their only source, with pure elements left over, the same cells would give 2.16 J/m², or less if those elements reacted in turn"]}, "run_times": ["structure search with the learned potential PET-MAD (136 atoms): 475 s on 16 vCPUs (Intel Xeon).", "r²SCAN relaxation in our DFT code (136 atoms): 263 s on 16 vCPUs (Intel Xeon).", "r²SCAN single point in our DFT code (136 atoms): 1,014 s on 16 vCPUs (Intel Xeon)."]}